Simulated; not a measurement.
{"formula": "YPd2Zn", "space_group": "Pmmn", "property": "Bader charges", "method": {"name": "r²SCAN, with Bader's analysis of the density", "program": "our DFT code", "known_error": "In our tests on over 100 crystals, our DFT code's and VASP's mean charges of an element differed by 0.01 e in the median, and by about 0.3 e at most, in perchlorates, where our DFT code's match a calculation with all the electrons."}, "notes": ["A Bader charge is not an oxidation state: in a salt it's usually smaller, and in an alloy it also counts how the atoms share the space.", "Our own script averages the atoms' charges, and gives any maximum of the density on a bond between two like atoms of a non-metal or metalloid to those atoms.", "Electrons between the atoms, as in an electride, count as an atom's unless the density has a maximum there."], "caution": "The crystal's structure or ground state is in some doubt; see the notes after the results.", "values": {"mean_charges_e": {"Y": 1.73, "Pd": -0.89, "Zn": 0.04}, "mean_basin_volumes_Å3": {"Y": 14.6, "Pd": 20.9, "Zn": 15.2}}, "structure": {"origin_choice": 2, "cell": {"a": 4.558, "b": 5.933, "c": 5.302}, "sites": [["Y", "2a", 0.25, 0.25, 0.1525], ["Pd", "4e", 0.25, 0.0148, 0.667], ["Zn", "2b", 0.25, 0.75, 0.2715]], "relaxed_in": "r²SCAN", "starting_structure": "a calculated one from the Alexandria database"}, "ground_state": {"method": "r²SCAN", "program": "our DFT code", "energy_above_hull_meV_per_atom": 55, "magnetic_order": "none"}, "notes_on_the_results": {"notes": ["The remaining notes are on the crystal's structure and ground state.", "The crystal lies 55 meV per atom above another structure of this formula, one built by analogy with a form of LuPd₂Zn, in space group P6_3/mmc."]}, "run_times": {"this_property": ["Our DFT code, r²SCAN single point with Bader charges (8 atoms, 630 k-points): 23 s on 4 vCPUs (Intel Xeon)."]}}